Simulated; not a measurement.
{"formula": "IrTe2S6", "space_group": "C2/m", "property": "Bader charges", "method": {"name": "r²SCAN+rVV10, with Bader's analysis of the density", "program": "our DFT code", "known_error": "In our tests on over 100 crystals, our DFT code's and VASP's mean charges of an element differed by 0.01 e in the median, and by about 0.3 e at most, in perchlorates, where our DFT code's match a calculation with all the electrons."}, "notes": ["Sites are numbered by element in the order of the structure's list, and are given only where an element's atoms differ by 0.05 e or more.", "A Bader charge is not an oxidation state: in a salt it's usually smaller, and in an alloy it also counts how the atoms share the space.", "Our own script averages the atoms' charges, and gives any maximum of the density on a bond between two like atoms of a non-metal or metalloid to those atoms.", "Electrons between the atoms, as in an electride, count as an atom's unless the density has a maximum there.", "The values leave out spin–orbit coupling."], "values": {"mean_charges_e": {"Ir": 0.64, "Te": 1.2, "S": -0.51}, "charges_of_unlike_sites_e": {"S1": -0.52, "S2": -0.6, "S3": -0.4}, "mean_basin_volumes_Å3": {"Ir": 15.5, "Te": 20.2, "S": 24.8}}, "structure": {"cell": {"a": 11.667, "b": 3.6, "c": 10.677, "beta": 113.86}, "sites": [["Ir", "2a", 0, 0, 0], ["Te", "4i", 0.3409, 0, 0.6772], ["S", "4i", 0.019, 0, 0.7896], ["S", "4i", 0.3297, 0, 0.3797], ["S", "4i", 0.3546, 0, 0.919]], "relaxed_in": "r²SCAN+rVV10", "starting_structure": "a calculated one from the Alexandria database"}, "ground_state": {"method": "r²SCAN+rVV10", "program": "our DFT code", "energy_above_hull_meV_per_atom": 82, "magnetic_order": "none"}, "run_times": {"this_property": ["Our DFT code, r²SCAN+rVV10 single point with Bader charges (9 atoms, 480 k-points): 19 s on 16 vCPUs (AMD EPYC)."]}}